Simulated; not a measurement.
{"formula": "Cs2TiTa6O18", "space_group": "P-3m1", "property": "electric field gradients and quadrupole couplings", "method": {"name": "r²SCAN", "program": "dft", "known_error": "In our tests on 74 crystals, 83 quadrupole couplings of various elements lay typically 10% from the measured ones, and within 25% four times in five, though small ones can be far off."}, "notes": ["The gradients are for atoms at rest. Vzz is the tensor's principal value of largest size. A coupling is the size of eQVzz/h, for the isotope's tabulated quadrupole moment Q (Stone, IAEA, INDC(NDS)-0833, 2021). A site's number counts its element's sites in the structure's order.", "Spin–orbit coupling is left out, which can move the gradients at and beside Ta. In our tests it moved some heavy elements' by next to nothing, and Bi's in Bi₂Se₃ by over half.", "The remaining notes are on the crystal's structure and ground state.", "In a wide-gap oxide of Ti, V, Nb, Ta, Mo or W, the gap in r²SCAN is typically 0 to 15% below the measured edge of absorption, by our tests."], "structure": {"cell": {"a": 7.544, "c": 8.227}, "sites": [["Cs", "2d", "1/3", "2/3", 0.1297], ["Ti", "1a", 0, 0, 0], ["Ta", "6i", 0.1677, 0.8323, 0.6507], ["O", "6i", 0.1221, 0.8779, 0.8634], ["O", "6i", 0.1417, 0.8583, 0.3984], ["O", "6i", 0.4496, 0.5504, 0.6621]], "relaxed_in": "r²SCAN", "starting_structure": "a guess, made by putting other elements into another crystal's structure, and relaxing or resizing it with learned potentials"}, "values": {"sites": {"Cs": {"Vzz_1e21_V_per_m2": 0.21, "asymmetry": 0.0, "isotope": "133Cs", "quadrupole_coupling_size_MHz": 0.018, "highest_NQR_line_MHz": 0.004}, "Ti": {"Vzz_1e21_V_per_m2": -0.037, "asymmetry": 0.0, "Vzz_axis": "along c", "isotope": "49Ti", "quadrupole_coupling_size_MHz": 0.223, "highest_NQR_line_MHz": 0.048}, "Ta": {"Vzz_1e21_V_per_m2": 4.56, "asymmetry": 0.44, "isotope": "181Ta", "quadrupole_coupling_size_MHz": 350, "highest_NQR_line_MHz": 73.5}, "O1": {"Vzz_1e21_V_per_m2": 0.57, "asymmetry": 0.23, "isotope": "17O", "quadrupole_coupling_size_MHz": 0.351, "highest_NQR_line_MHz": 0.104}, "O2": {"Vzz_1e21_V_per_m2": -2.46, "asymmetry": 0.62, "isotope": "17O", "quadrupole_coupling_size_MHz": 1.52, "highest_NQR_line_MHz": 0.429}, "O3": {"Vzz_1e21_V_per_m2": -2.39, "asymmetry": 0.42, "isotope": "17O", "quadrupole_coupling_size_MHz": 1.48, "highest_NQR_line_MHz": 0.43}}}, "ground_state": {"method": "r²SCAN", "program": "dft", "energy_above_hull_meV_per_atom": 0, "magnetic_order": "none"}, "run_times": {"this_property": ["r²SCAN single point with electric field gradients (27 atoms, 5×5×5 k-mesh): 13 s on 16 vCPUs (Intel Xeon)."]}}